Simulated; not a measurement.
{"formula": "CaNi2Si", "space_group": "P6_3/mmc", "property": "phonon spectrum", "method": {"name": "harmonic phonons by finite displacements in r²SCAN", "program": "The DFT code for the forces and phonopy 4.13 for the interpolation, with our own scripts for the force constants and sums", "known_error": "In our tests on crystals that r²SCAN makes metals without moments, the entropy at 298 K was typically 2% from the measured one and at worst 13% too low (13 crystals), the highest optical frequency at Γ, without any longitudinal shift, typically 4% and at worst 14% (14), and the zone's boundary wasn't tested."}, "notes": ["The force constants are from frozen waves at 8 distinct wavevectors, on a superlattice that is at least 15 Å across. The softest waves were calculated again with more k-points.", "The electrons are smeared by 0.15 eV, which weakens any anomaly that comes from the Fermi surface.", "The sums over the modes are given whether or not the crystal survives to each temperature, and leave out anharmonicity, thermal expansion and the electrons' part.", "The k-points can move a metal's low modes far: in our tests a denser mesh raised one by half in one metal, and made a large imaginary one real in another.", "An instability that the Fermi surface causes between the calculated wavevectors could be missed, as could a weak one to a uniform strain.", "The Debye temperature is that of a Debye spectrum with the same mean frequency, and can lie far from the usual one, which rests on the sound waves.", "The dispersion's lines are in the reciprocal axes of the conventional cell, and run from Γ up to the wave that doubles the primitive cell. A point with * is interpolated, which is least sure for the lowest branches, and can make a real mode imaginary."], "structure": {"cell": {"a": 3.958, "c": 9.859}, "sites": [["Ca", "2c", "1/3", "2/3", 0.25], ["Ni", "4f", "1/3", "2/3", 0.5385], ["Si", "2a", 0, 0, 0]], "relaxed_in": "r²SCAN", "starting_structure": "a measured one from the Crystallography Open Database"}, "values": {"has_imaginary_modes": false, "highest_frequency_cm-1": 406, "optical_frequencies_at_gamma_cm-1": [57, 57, 98, 98, 117, 117, 128, 168, 182, 210, 214, 217, 218, 267, 267, 268, 268, 387, 387, 389, 389], "frequencies_at_zone_boundary_cm-1": {"A": [36, 36, 36, 36, 83, 83, 110, 110, 110, 110, 173, 173, 212, 212, 223, 223, 269, 269, 269, 269, 388, 388, 388, 388], "L": [104, 104, 124, 124, 125, 125, 158, 158, 162, 162, 171, 171, 198, 198, 211, 211, 213, 213, 269, 269, 364, 364, 405, 405], "M": [107, 111, 114, 123, 125, 132, 155, 157, 162, 162, 169, 173, 192, 204, 207, 210, 212, 212, 268, 270, 363, 365, 404, 406]}, "dispersion_cm-1": {"(ζ, 0, 0)": {"ζ = 0": [0, 0, 0, 57, 57, 98, 98, 117, 117, 128, 168, 182, 210, 214, 217, 218, 267, 267, 268, 268, 387, 387, 389, 389], "ζ = 1/8*": [27, 49, 74, 82, 99, 102, 107, 119, 127, 130, 167, 180, 207, 212, 215, 215, 260, 261, 261, 261, 388, 389, 390, 392], "ζ = 1/4": [55, 91, 108, 111, 113, 128, 134, 137, 141, 146, 176, 192, 196, 197, 210, 220, 243, 244, 245, 247, 384, 385, 397, 398], "ζ = 3/8*": [82, 113, 118, 120, 129, 136, 143, 145, 158, 161, 172, 179, 193, 206, 209, 218, 224, 224, 251, 255, 372, 373, 402, 404], "ζ = 1/2": [107, 111, 114, 123, 125, 132, 155, 157, 162, 162, 169, 173, 192, 204, 207, 210, 212, 212, 268, 270, 363, 365, 404, 406]}, "(ζ, ζ, 0)": {"ζ = 0": [0, 0, 0, 57, 57, 98, 98, 117, 117, 128, 168, 182, 210, 214, 217, 218, 267, 267, 268, 268, 387, 387, 389, 389], "ζ = 1/6*": [64, 98, 113, 114, 116, 132, 137, 140, 144, 148, 183, 191, 191, 202, 208, 220, 236, 238, 246, 247, 386, 387, 395, 396], "ζ = 1/4": [95, 117, 123, 123, 132, 140, 146, 146, 158, 161, 168, 177, 185, 195, 196, 207, 211, 219, 274, 275, 381, 382, 395, 395], "ζ = 1/3*": [112, 112, 119, 119, 147, 150, 150, 151, 156, 166, 174, 175, 175, 178, 185, 185, 212, 212, 289, 290, 386, 386, 387, 387], "ζ = 1/2": [107, 111, 114, 123, 125, 132, 155, 157, 162, 162, 169, 173, 192, 204, 207, 210, 212, 212, 268, 270, 363, 365, 404, 406]}, "(0, 0, ζ)": {"ζ = 0": [0, 0, 0, 57, 57, 98, 98, 117, 117, 128, 168, 182, 210, 214, 217, 218, 267, 267, 268, 268, 387, 387, 389, 389], "ζ = 1/8*": [9, 9, 22, 55, 55, 100, 100, 116, 116, 124, 169, 181, 210, 216, 217, 218, 267, 267, 268, 268, 387, 387, 389, 389], "ζ = 1/4*": [19, 19, 44, 50, 50, 103, 103, 114, 115, 115, 171, 178, 209, 216, 219, 221, 268, 268, 268, 268, 388, 388, 389, 389], "ζ = 3/8*": [28, 28, 44, 44, 64, 100, 106, 106, 113, 113, 172, 175, 210, 214, 222, 223, 268, 268, 269, 269, 388, 388, 389, 389], "ζ = 1/2": [36, 36, 36, 36, 83, 83, 110, 110, 110, 110, 173, 173, 212, 212, 223, 223, 269, 269, 269, 269, 388, 388, 388, 388]}}, "density_of_states": {"bin_width_cm-1": 25, "percent_of_modes": [0, 1, 2, 4, 14, 13, 12, 11, 14, 5, 6, 2, 0, 0, 2, 12, 2]}, "mean_frequency_cm-1": 206, "mean_frequency_by_element_cm-1": {"Ca": 154, "Ni": 192, "Si": 284}, "debye_temperature_of_the_mean_frequency_K": 395, "widest_gap_cm-1": 73, "branch_groups": [{"branches": 20, "range_cm-1": [0, 290], "kinetic_energy_percent": {"Ni": 55, "Ca": 30, "Si": 15}}, {"branches": 4, "range_cm-1": [363, 406], "kinetic_energy_percent": {"Si": 77, "Ni": 23}}], "zero_point_energy_meV_per_atom": 38.3, "vibrational_free_energy_meV_per_atom": {"50 K": 38, "100 K": 35, "200 K": 20, "298 K": -5, "600 K": -124, "1000 K": -341}, "vibrational_entropy_J_per_K_mol_atoms": {"50 K": 1.9, "100 K": 8.3, "200 K": 20.3, "298 K": 28.9, "600 K": 45.5, "1000 K": 58.0}, "isochoric_heat_capacity_J_per_K_mol_atoms": {"50 K": 5.1, "100 K": 13.5, "200 K": 20.5, "298 K": 22.7, "600 K": 24.3, "1000 K": 24.7}, "isochoric_specific_heat_at_298_K_J_per_g_K": 0.489, "mean_on_site_force_constant_N_per_m": {"Ca": 61, "Ni": 151, "Si": 154}, "rms_displacement_along_one_axis_at_298_K_Å": {"Ca": 0.102, "Ni": 0.081, "Si": 0.086}, "rms_displacement_along_one_axis_at_0_K_Å": {"Ca": 0.055, "Ni": 0.043, "Si": 0.051}, "rms_displacement_by_axis_at_298_K_Å": {"Ca": {"c": 0.091, "perpendicular to c": 0.107}, "Ni": {"c": 0.099, "perpendicular to c": 0.071}, "Si": {"c": 0.111, "perpendicular to c": 0.07}}}, "ground_state": {"method": "r²SCAN", "program": "dft", "energy_above_hull_meV_per_atom": 0, "magnetic_order": "none"}, "notes_on_the_results": {"notes": ["The zone's boundary is listed only where a wave doubles the cell. The softest mode there has 68% of its kinetic energy on Ni, 17% on Ca and 16% on Si, and moves the atoms mostly perpendicular to c."]}, "run_times": {"this_property": ["r²SCAN single point (8 atoms, 1,152 k-points): 20 s on 4 vCPUs (AMD EPYC).", "r²SCAN single point, 36 runs: from 18 s (8 atoms, 3,200 k-points) to 5.4 min (32 atoms, 288 k-points) on 16 vCPUs (AMD EPYC), summing to 89 min.", "phonopy, phonon spectrum and thermal properties from given force constants (8 atoms): 1 s on 4 vCPUs (AMD EPYC).", "phonopy, phonon density of states from given force constants (8 atoms): 2 s on 4 vCPUs (AMD EPYC).", "phonopy, phonon dispersion from given force constants (8 atoms): 2 s on 4 vCPUs (AMD EPYC).", "Together these used 24 vCPU-hours."]}}